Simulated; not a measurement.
{"step": "AlH3(N(CH3)3)* → AlH2(N(CH3)3)* + H*", "covered_by": "acac*, 3 in the cell, or 1.9 a nm²", "abbreviations": {"acac": "acetylacetonate, C5H7O2"}, "face": "Rh(111)", "about": "Part of a network of reactions for the thermal atomic layer deposition of Rh on itself. The slab was cut from the crystal at rev-vdW-DF2's lattice (a = 3.811 Å), and is 6.6 Å thick, with its lowest 50% of atoms held. In rev-vdW-DF2's tests of this slab with Cl, CO and an adatom, a finer k-mesh than the energies' moved an energy of adsorption by up to 0.01 eV (0.6%), a wider cell (where the site was the same) by 0.04 eV (2.1%), and more held layers by 0.06 eV (3.0%), where the percentages are of those energies' mean size. The clean slab has no moment in rev-vdW-DF2, but r²SCAN+rVV10 has a magnetic state that is 3 meV an atom lower, which isn't used.", "method": "Plane-wave PAW DFT in our DFT code. rev-vdW-DF2 made the structures and vibrations, from starts that learned potentials proposed, and r²SCAN+rVV10, optB88-vdW and RPBE are single points on those structures. optB88-vdW is close kin to rev-vdW-DF2, so their agreement shows little. RPBE has no dispersion, so it binds large fragments too weakly, to the slab and to each other. A star marks what is adsorbed. Energies are electronic, with no zero-point energy unless they say so. PET-MAD ran with D3 dispersion. The slab is Rh100, with its lowest 50 atoms held, in a cell of 1.57 nm² by 25 Å, with a dipole correction. Its k-mesh is 2×2 shifted for structures and 3×3 for energies, which are extrapolated from a Gaussian smearing of 0.2 eV. Each energy had a search for lower electronic states. rev-vdW-DF2's also tested for a magnet, and the other methods have spin only where it found one. In a bond or a structure the slab's atoms are marked (s) and the layer's (l), and z is from the slab's highest atom under the layer alone. Atoms count as bonded within 1.22 times the sum of their covalent radii plus 0.1 Å, and hollows of different stacking aren't told apart. Wavenumbers are with the slab held still, so by the reduced mass the stretch of a bond to one of its atoms is too low, by up to about half where that atom is much the lighter. The layer is held still too, so the stretch of a heavy atom's bond to one of its light atoms can be several times too low. The layer's copies are spectators, and whatever the equation names is added to them. Every structure has that same count, which stay whole on the slab but are arranged anew, and its energy is taken against the layer alone, as its own search arranged it, which needn't be the lowest way. What is added can squeeze the spectators into the rest of a small cell, which can cost more than on a wide face at this coverage. Only a metal atom that is added, bare or in a complex, may bond to spectators, and not if one of its ligands is their like. Any other bond to one counts as another species, and so as another step. Whether such a layer would form, or last at a process's temperature, isn't tested here. Each reactant and product is at its lowest found, in a cell of its own with the whole layer. But AlH3(N(CH3)3)* was sought by landing the free molecule, so a lower form may lie behind a barrier. A path may pass through such a form, and the values still count from the given one.", "the_layer_alone_in_rev-vdW-DF2": {"copies_by_their_bonds": {"C to 1 Rh (×3); O to 1 Rh; O to 2 Rh": 3}}, "search": "The learned potential PET-MAD began 18 scans and 40 guesses with the bonds half made, tried tops in 64 further arrangements of the spectators, and refined the lowest. DFT tried 3 of its lowest paths, and a lower one may exist. Moves between sites, of the spectators too, are taken to be faster than the step.", "known_errors": ["Against 15 barriers of small molecules on Ru, Rh, Ir and NiAl, derived from measurements (three are those of functionals that match molecular beams, one of them RPBE), the mean absolute error was 0.41 eV (46% of the mean size) in rev-vdW-DF2, 0.50 (55%) in r²SCAN+rVV10, 0.35 (39%) in optB88-vdW and 0.16 (18%) in RPBE. On average rev-vdW-DF2 put the 7 from the gas 0.56 eV (77%) too low, the 5 splittings on the surface 0.29 eV (31%) too low and the 3 recombinations 0.28 eV (22%) too high. In rev-vdW-DF2, 29 differences between them of over 0.2 eV (0.87 on average) were 58% off, and 86% had the right sign. So rev-vdW-DF2 missed our pass mark (0.2 eV and 25%, with differences under 50% off and 85% right in sign). RPBE met it. Trends between faces are barely tested. No measured case had a halogen, a precursor or a large ligand, or was on Mo or a silicide.", "In all 26 whole reactions that were checked against tabulated enthalpies (of metal halides, carbonyls and RuO₄), all four methods put the way from the gaseous precursor to the film too far uphill, by a mean 1.6 to 1.9 eV a molecule (47% to 57% of the mean size). Their spread doesn't show this error, and how it's shared among the steps is unknown.", "That check is of clean faces. Among spectators only two values were checked, water's binding among O on Ru and CO's barrier to burning among O on Rh (with 0.44 of a layer, against the measured 0.5), and the mean absolute error was 0.18 eV (20% of the mean size) in rev-vdW-DF2, 0.33 (37%) in r²SCAN+rVV10, 0.18 (21%) in optB88-vdW and 0.27 (30%) in RPBE. These are too few for a pass.", "A lower arrangement may exist. A fragment that is no step's reactant has seldom had such a start.", "Of 161 random states and tops on covered faces, a search twice as long from another seed found one lower by over 0.1 eV for 29 (18%), by 1.12 eV at most, and only a higher one for 25. It found one for 1 of the 2 that had none.", "In 14 random cases with no spin in the narrower cells, VASP's r²SCAN+rVV10 gave the saddles' heights over their two ends within 0.008 eV of this program's on average (1.0% of their mean size), and 0.04 eV at worst."], "outcome": "The top is a saddle that was converged on DFT's forces, with a negative curvature along its mode. DFT relaxations from its two sides gave the structures before and after it. Those could stop at 0.05 eV/Å, so either may be a shelf and no true minimum.", "top_above_the_reactants_eV": {"covered": {"rev-vdW-DF2": -0.02, "r²SCAN+rVV10": 0.0}, "clean": {"rev-vdW-DF2": 0.04, "r²SCAN+rVV10": 0.06, "optB88-vdW": 0.05, "RPBE": 0.06}}, "top_above_the_free_molecule_eV": {"covered": {"rev-vdW-DF2": -3.7, "r²SCAN+rVV10": -4.24, "optB88-vdW": -3.52, "RPBE": -2.14, "range": "2.10 eV, 62% of their mean size (0.72 eV without RPBE)", "signs": "agree"}, "clean": {"rev-vdW-DF2": -3.98, "r²SCAN+rVV10": -4.59, "optB88-vdW": -3.78, "RPBE": -2.78}}, "rise_of_the_top_from_the_clean_face_eV": {"rev-vdW-DF2": 0.28, "r²SCAN+rVV10": 0.36, "optB88-vdW": 0.26, "RPBE": 0.64, "range": "0.38 eV, 99% of their mean size (0.10 eV without RPBE)", "signs": "agree"}, "entrance": "PET-MAD pressed the molecule through the layer onto the slab and lifted it off in several ways, and DFT relaxed only the highest point of the lowest one or two, with the height of its centre held and springs that keep its bonds from stretching far, which can raise it. A point whose layer then moved by over 0.8 Å is passed over, so the easiest way in may be lower. It lay 4.2 Å from the slab, and at -0.33 eV against the free molecule in rev-vdW-DF2. So no clear barrier over the gas was seen, but the potential may hide one further in. The layer moved by up to 0.3 Å in that relaxation, so a point further in may lie higher.", "rates": {"about": "By transition-state theory, at kT/h over the highest in free energy of the top and the two sides, with no tunnelling, diffusion or count of equivalent paths. Where two fragments meet, a constant is per site, and is to be multiplied by both coverages. The adsorbate's atoms vibrate harmonically on a rigid slab, with imaginary modes and those under 50 cm⁻¹ raised to that, which understates the entropy of what is loosely bound. They leave out the layer's own vibrations and the entropy of its arrangements. The products apart have no energy here, so no rise to them is counted.", "°C": [200, 300, 400], "forward": {"rev-vdW-DF2_zero_point_change_to_the_top_eV": -0.03, "rev-vdW-DF2_prefactor_over_the_top_at_300_°C_per_s": "7.6e+12", "log10_rate_constant_per_s": {"rev-vdW-DF2": [13.0, 13.1, 13.1], "r²SCAN+rVV10": [13.0, 13.1, 13.1], "optB88-vdW": [12.3, 12.5, 12.6], "RPBE": [13.0, 13.1, 13.1], "range": [0.7, 0.6, 0.5], "range_without_RPBE": [0.7, 0.6, 0.5]}}, "from_the_gas": {"about": "Of an ideal gas that is trapped at every collision, and then either leaves or takes this step, on 15 sites a nm². It assumes a free way to where the path begins, which may be a ready hole in the layer, so the real chance may be orders of magnitude lower.", "collisions_per_site_and_s_at_10_Pa": [8600.0, 7800.0, 7200.0], "log10_chance_per_collision_if_the_way_in_is_free": {"rev-vdW-DF2": [0.0, 0.0, 0.0], "r²SCAN+rVV10": [0.0, 0.0, 0.0], "optB88-vdW": [0.0, 0.0, 0.0], "RPBE": [0.0, 0.0, 0.0], "range": [0.0, 0.0, 0.0], "range_without_RPBE": [0.0, 0.0, 0.0]}}}, "in_rev-vdW-DF2": {"apart": {"AlH3(N(CH3)3)*": "Al to 3 Rh; H to 1 Rh (×3)", "H*": "H to 3 Rh"}, "along_the_path": {"before": {"eV_against_the_top_on_the_structures_mesh": -0.04, "parting_Al1–H15_Å": 1.95, "bonded": "Al to 3 Rh; H to 1 Rh (×3)"}, "top": {"eV_against_the_top_on_the_structures_mesh": 0.0, "parting_Al1–H15_Å": 2.35, "bonded": "Al to 3 Rh; H to 1 Rh (×3)"}, "after": {"eV_against_the_top_on_the_structures_mesh": -0.07, "parting_Al1–H15_Å": 3.04, "bonded": "Al to 3 Rh; H to 3 Rh; H to 1 Rh (×2)"}}, "at_the_top": {"bonds_to_the_slab_Å": {"Al1–Rh(s)": [2.34, 2.39, 2.39], "H15–Rh(s)": [1.61], "H16–Rh(s)": [1.65], "H17–Rh(s)": [1.66]}, "own_bonds_Å": {"Al1–N6": 1.98, "C2–N6": 1.49, "N6–C7": 1.49, "N6–C11": 1.49, "Al1–H16": 1.89, "Al1–H17": 1.87}, "bader_charge_e": 1.36, "bader_charges_e": {"Al1": 2.16, "C2": 0.27, "N6": -1.17, "C7": 0.26, "C11": 0.25}, "work_function_eV": {"the_layer_alone": 4.37, "with_it": 3.53}, "wavenumbers_cm-1": "375i 50 69 76 157 165 172 250 270 280 288 293 312 378 385 410 413 417 567 792 812 846 969 977 1042 1087 1088 1221 1225 1232 1398 1402 1428 1436 1438 1440 1457 1459 1467 1681 1702 1844 2923 2931 2934 3004 3009 3012 3021 3029 3036", "to_the_nearest_spectators_Å": ["H14–O(l) 2.40", "H17–O(l) 2.70", "H9–O(l) 2.90"], "structure_Å": "Al1 0.00 0.00 1.61; C2 0.00 -0.96 4.28; H3 0.00 -0.78 5.37; H4 -0.91 -1.51 3.99; H5 0.88 -1.56 4.01; N6 0.04 0.34 3.56; C7 1.30 1.07 3.88; H8 1.35 1.24 4.97; H9 2.17 0.47 3.56; H10 1.31 2.03 3.35; C11 -1.15 1.17 3.90; H12 -1.13 1.40 4.98; H13 -2.06 0.60 3.67; H14 -1.15 2.10 3.31; H15 0.41 2.29 1.24; H16 1.54 -1.08 1.55; H17 -1.58 -1.01 1.55; Rh(s) -1.42 -0.91 -0.09; Rh(s) 1.41 -0.92 -0.08; Rh(s) 0.00 1.56 -0.14; O(l) -2.07 3.80 1.90; O(l) -2.43 -3.54 1.95; O(l) 4.42 -0.27 1.89"}}, "notes": ["Some of the clean face's values are from a cell of another width.", "Where a top lies below the reactants or the products, the barrier is only the rise to the higher of those."], "doubts": ["Some of these results are doubtful; see the notes after them."], "notes_on_the_results": {"doubts": ["On PET-MAD 19 of 56 starts of AlH3(N(CH3)3)* broke up, so it may split where it reaches the slab, as most of those starts put it in a ready hole in the layer. Its state is only the lowest that stayed whole.", "On PET-MAD 73 of 112 starts of AlH3(N(CH3)3)* on the clean face broke up, so it may split as it lands. Its state is only the lowest that stayed whole."]}, "run_times": ["a search for a fragment's layers with the learned potential PET-MAD (226 atoms): 5,466 s on 16 vCPUs (AMD EPYC).", "anneals by molecular dynamics, and relaxations with a learned potential, and not DFT (142 atoms): 129 s on one shared H100.", "relaxations with a learned potential, and not DFT (142 atoms): 2 s on one shared H100.", "rev-vdW-DF2 relaxation of a slab in our DFT code, 4 runs (142 atoms): 173 to 250 s each on 16 vCPUs (AMD EPYC).", "a run of our DFT code that needed more memory (142 atoms): 953 s on 16 vCPUs (AMD EPYC).", "rev-vdW-DF2 single point on a slab in our DFT code, with a search for lower electronic states (142 atoms): 484 s on 32 vCPUs (AMD EPYC).", "a search for a fragment's poses with the learned potential PET-MAD (117 atoms): 1,973 s on 16 vCPUs (Intel Xeon).", "a search for a step's saddles with the learned potential PET-MAD, 2 runs (117 to 159 atoms): 632 to 1,481 s each on 16 vCPUs (AMD EPYC, Intel Xeon).", "a search for a fragment's poses among spectators with the learned potential PET-MAD (159 atoms): 1,973 s on 16 vCPUs (AMD EPYC).", "rev-vdW-DF2 search for a saddle and its ends in our DFT code, with the learned potential PET-MAD choosing the steps (159 atoms): 2,331 s on 16 vCPUs (Intel Xeon).", "rev-vdW-DF2 single point on a slab in our DFT code, with a search for lower electronic states, 3 runs (142 to 159 atoms): 87 to 3,647 s each on 16 vCPUs (AMD EPYC, Intel Xeon).", "r²SCAN+rVV10 single point on a slab in our DFT code, with a search for lower electronic states, 2 runs (142 to 159 atoms): 516 to 1,041 s each on 16 vCPUs (AMD EPYC, Intel Xeon).", "optB88-vdW single point on a slab in our DFT code, with a search for lower electronic states, 2 runs (142 to 159 atoms): 153 to 317 s each on 16 vCPUs (AMD EPYC, Intel Xeon).", "RPBE single point on a slab in our DFT code, with a search for lower electronic states, 2 runs (142 to 159 atoms): 143 to 153 s each on 16 vCPUs (AMD EPYC, Intel Xeon).", "rev-vdW-DF2 force constants of an adsorbate by finite differences in our DFT code, 3 runs (159 atoms): 1,364 to 1,861 s each on 16 vCPUs (Intel Xeon)."]}